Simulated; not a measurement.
{"formula": "Sr2Pt2Ga", "space_group": "C2/c", "property": "optical response and colour of a metal", "method": {"name": "r²SCAN", "program": "dft", "known_error": "In our tests on 21 metals, its reflectance near 633 nm missed the measured one by 4 percentage points in the median, but by 19 to 28 in copper, TiN and AuAl₂, and in an earlier test by 38 in VN."}, "notes": ["The spectrum is that of independent particles, without local fields or spin–orbit coupling. The free electrons' damping isn't calculated, but taken as 0.1 eV. The transitions between bands are smeared by 0.1 eV, and their lifetimes, which would smooth peaks and dips, are left out.", "A reflectance is a flat surface's at normal incidence, and the colour is that of its mirror reflection in daylight. They and ε are means over polarisations. The film is free-standing and has that mean ε, and the sunlight is AM1.5G. The sphere is far smaller than the wavelength, and a value for a range is a mean over photon energy.", "The lowest plasmon is taken as the first energy at which ε₁ rises through zero with an ε₂ under 2, or under 5 if that zero is sharp. The strongest peak of energy loss can lie far higher. Over 8 eV ε₁ often grazes zero, so the plasmon can be many eV wide, and another zero could have counted. Its energy hasn't been tested against measurement."], "structure": {"cell": {"a": 10.024, "b": 5.977, "c": 8.005, "beta": 101.7}, "sites": [["Sr", "8f", 0.1497, 0.1331, 0.1482], ["Pt", "8f", 0.129, 0.3681, 0.5032], ["Ga", "4e", 0, 0.6137, 0.25]], "relaxed_in": "r²SCAN", "starting_structure": "a calculated one, made by putting other elements into a structure from the Materials Project or the Crystallography Open Database and relaxing it with the learned potential PET-OMat"}, "values": {"unscreened_plasma_energy_of_free_electrons_eV": 2.22, "least_unscreened_plasma_energy_over_polarisations_eV": 1.71, "polarisation_of_plasmon_and_onset": "in the direction in which the crystal conducts best", "lowest_plasmon_eV": 11.53, "interband_onset_eV": null, "reflectance_percent": {"450 nm": 50, "550 nm": 53, "633 nm": 54, "650 nm": 54}, "permittivity_at_633_nm": {"ε1": -1.2, "ε2": 14}, "interband_ε2": {"0.5 eV": 53, "0.75 eV": 40, "1 eV": 30, "1.25 eV": 32, "1.5 eV": 23, "2 eV": 14, "3 eV": 7.9, "5 eV": 6.2}, "plasmonic_quality_−ε1/ε2_at_633_nm": 0.08, "colour_CIELAB": {"L*": 78, "a*": -1, "b*": 3, "C*": 3}, "sunlight_absorbed_by_an_opaque_piece_percent": 45, "daylight_through_a_10_nm_film_percent": 31, "width_of_hyperbolic_range_eV": 0.0, "absorption_of_a_small_sphere_in_water_um2_per_um3": {"400 to 700 nm": 22, "700 to 1350 nm": 4.8}, "mean_interband_ε2_from_800_to_2500_nm": 35}, "ground_state": {"method": "r²SCAN", "program": "dft", "energy_above_hull_meV_per_atom": 0, "magnetic_order": "none"}, "notes_on_the_results": {"notes": ["The free electrons' plasma energy is 2.22 eV (2.9 at 16° from c, 1.9 at 27° from a and 1.7 along b). The plasmon is given for light polarised in the direction in which the crystal conducts best. That polarisation's ε₁ first rises through zero at 0.28 eV, but with an ε₂ of 159 that is too damped to count as a plasmon. The lowest zero that is sharp, or has little loss, is the plasmon at 11.53 eV.", "Up to 8 eV, the mean ε₂ of the transitions between bands has a local peak of 8.4 at 4.7 eV. For light polarised in the direction in which the crystal conducts best, the ε₂ of the transitions between bands is already over 1 at 0.3 eV, the lowest energy that is looked at, so no onset is given. A clear window, in which it stays under 1 just above the plasmon, is looked for only where the plasmon lies under 5 eV.", "At 633 nm, by axis, ε is −13 + 12i at 10° from c, 2.6 + 13i along b and 6.6 + 17i nearly perpendicular to the bc plane. Depending on the polarisation, the reflectance runs from 43 to 71%, a contrast of 27 points by the unrounded values.", "Between 0.5 and 5 eV, a small sphere of it in water absorbs with its most prominent peak at 4.20 eV, where its cross-section for each volume is 55 μm² per μm³ and ε is −1.6 + 4.8i for the polarisation that absorbs most. By 5 eV that cross-section has risen further, to 81. The sphere's plasmon needs ε₁ near −3.5 and a small ε₂.", "From 0.55 eV to 2.53 eV, ε₁ is negative for one polarisation and positive for another, and that is the widest of several such stretches. But to count as hyperbolic it has to be larger in size than ε₂ in both, and no such range is 0.05 eV wide. Within that stretch it comes nearest at 1.24 eV, where ε is −24 + 43i at 9° from c and 14 + 26i nearly perpendicular to the bc plane."]}, "run_times": {"this_property": ["r²SCAN single point with independent-particle optics (10 atoms, 288 k-points, 106 empty bands, k·p interpolation between the k-points): 23 min on 16 vCPUs (AMD EPYC)."]}}